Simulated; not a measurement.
{"formula": "KAuTe3", "space_group": "C2/c", "property": "Bader charges", "method": {"name": "r²SCAN+rVV10, with Bader's analysis of the density", "program": "our DFT code", "known_error": "In our tests on over 100 crystals, our DFT code's and VASP's mean charges of an element differed by 0.01 e in the median, and by about 0.3 e at most, in perchlorates, where our DFT code's match a calculation with all the electrons."}, "notes": ["A Bader charge is not an oxidation state: in a salt it's usually smaller, and in an alloy it also counts how the atoms share the space.", "Our own script averages the atoms' charges, and gives any maximum of the density on a bond between two like atoms of a non-metal or metalloid to those atoms.", "The values leave out spin–orbit coupling.", "The remaining notes are on the crystal's structure and ground state.", "Without spin–orbit coupling, a narrow gap in r²SCAN+rVV10 of a compound of Sb, Te, Hg or Tl can be too wide as well as too narrow."], "values": {"mean_charges_e": {"K": 0.82, "Au": -0.31, "Te": -0.17}, "mean_basin_volumes_Å3": {"K": 22.4, "Au": 29.1, "Te": 39.2}}, "structure": {"cell": {"a": 7.094, "b": 11.762, "c": 8.221, "beta": 99.48}, "sites": [["K", "4e", 0, 0.1799, 0.25], ["Au", "4e", 0, 0.4558, 0.25], ["Te", "4e", 0, 0.7865, 0.25], ["Te", "8f", 0.2504, 0.4379, 0.0521]], "relaxed_in": "r²SCAN+rVV10", "starting_structure": "a calculated one, made by putting other elements into a structure from the Materials Project or the Crystallography Open Database and relaxing it with the learned potential PET-OMat"}, "ground_state": {"method": "r²SCAN+rVV10", "program": "our DFT code", "energy_above_hull_meV_per_atom": 31, "magnetic_order": "none"}, "run_times": {"this_property": ["Our DFT code, r²SCAN+rVV10 single point with Bader charges (10 atoms, 128 k-points): 16 s on 16 vCPUs (Intel Xeon)."]}}